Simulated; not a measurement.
{"formula": "LaMnZn11", "space_group": "C2/m", "property": "magnetic moments under pressure", "method": {"name": "r²SCAN, from cells of slightly less and more volume with the shape and atoms relaxed, at 0 K", "program": "dft", "known_error": "In our tests of r²SCAN on three strongly magnetic metals, the net moment's fall with pressure was within 12% of the measured one in two of them, but three times too small in YFe₂, and in 29 crystals whose d ln m/d ln V was 1 or more, another meta-GGA found no magnetic order in half, and typically differed by a factor of two in the rest."}, "notes": ["The remaining notes are on the crystal's structure and ground state.", "r²SCAN can give a metal moments that are too large, or that the real one lacks, and can choose the wrong order."], "caution": "The crystal's structure or ground state is in some doubt; see the notes after the results.", "structure": {"cell": {"a": 5.126, "b": 12.7, "c": 6.845, "beta": 112.08}, "sites": [["La", "2a", 0, 0, 0], ["Mn", "2d", 0, 0.5, 0.5], ["Zn", "2c", 0, 0, 0.5], ["Zn", "4e", 0.25, 0.25, 0], ["Zn", "8j", 0.1137, 0.3854, 0.2273], ["Zn", "8j", 0.1929, 0.1772, 0.3578]], "relaxed_in": "r²SCAN", "starting_structure": "a calculated one from the Alexandria database"}, "values": {"log_moment_slope_with_log_volume": 0.48, "hydrostatic_bulk_modulus_GPa": 85.6}, "ground_state": {"method": "r²SCAN", "program": "dft", "energy_above_hull_meV_per_atom": 45, "magnetic_order": "antiferromagnetic"}, "notes_on_the_results": {"notes": ["With 2% less and more volume (steps of 0.02 in ln V), and the shape and atoms relaxed, in the same magnetic order, the pressure changes by +1.79 and −1.63 GPa, which is a bulk modulus of 85.6 GPa. Each 1% of volume changes a by 0.38%, b by 0.31% and c by 0.31%, and the angles too.", "The integral of the spin density's size, which is 0.36 μB per atom, changes by −0.99% when squeezed and by +0.94% when stretched, so d ln m/d ln V is 0.48.", "The remaining notes are on the crystal's structure and ground state.", "A non-collinear magnetic order, of which none was calculated, is likely to be lower."]}, "run_times": {"this_property": ["r²SCAN relaxation in a fixed cell, 9 runs (26 atoms, 270 k-points, spin-polarised): from 1.7 min (1 step) to 11 min (3 steps) on 16 vCPUs, summing to 49 min."]}}